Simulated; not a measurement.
{"material": "amorphous SiO₂/largely crystalline HfO₂ with an oxide layer of 75% P and 25% Pa", "family": "dipole layers between amorphous silica and largely crystalline hafnia", "design": {"dopant": "P", "codopant": "Pa", "share": 25}, "added_cations_1e14_per_cm2": {"P": 5.44, "Pa": 1.81}, "method": "Learned potentials made this structure. NEP89 quenched the two films, and PET-MAD relaxed them, and then, with every mass set to 25 u, melted the middle of the stack at 5000 K, held it at 3200 K for 4.5 ps, cooled it to 1400 K in 9 ps and then to 100 K, and relaxed it. r²SCAN at 500 eV (PAW, Γ point, dipole correction) then relaxed it for up to 12 steps, towards 0.12 eV/Å. Atoms tagged 0 stayed where the potentials put them, and those tagged 2 moved as one body. The undoped stacks' and crystalline oxides' values were calculated beforehand in the DFT code, with the same PAW files. A threshold shift is the vacuum step of a blank, which is the same stack with a layer of HfO₂, less this stack's. In trials with P alone, no chain of bonds joined the silica to the hafnia in 3 of 16 cells. The shift of such a cell is that of two separate faces with the oxide between them, and not of a bonded gate stack.", "check_against_measurements": "This method missed its check: for six elements, differences between mean shifts were 0.32 V off, where 0.25 was allowed and predicting no change gives 0.44. That supports a large change's direction, and not its size. The other quantities are unchecked. No measured shift was compared for P. No measured shift was compared for Pa.", "limits": "There is no silicon channel, gate metal or fixed charge, and the layer was put at the interface by hand. The potentials have no explicit long-range electrostatics. PET-MAD's energies favour large dipoles more than r²SCAN's do, so it probably exaggerates differences between layers. The slab's free faces can set its gap. The melt's height is fixed by an assumed volume for each oxide, which the added thickness mostly repeats.", "note": "This is one small glass. Its step scatters from glass to glass by 0.6 to 1.2 V, depending on the layer, so only the mean of many is a prediction. A state's shares are as the DFT code divides it among the atoms, and another division would give other shares.", "zero_of_the_shifts": "The blank only adds HfO₂ to HfO₂, which should shift nothing, yet its vacuum step lies 0.26 ± 0.05 V from that of the stack with no layer, for an unknown cause. So the zero of these shifts is unsure by about that much, and those from the blank were mostly more negative than the measured ones.", "threshold_shift_of_all_cells_V": {"mean": -0.594, "standard_error": 0.094, "cells": 126, "mean_from_the_stack_with_no_layer": -0.326}, "r2SCAN": {"vacuum_step_hafnia_less_silica_eV": -1.404, "slab_gap_eV": 2.395, "highest_filled_state_shares": {"Si": 0.0, "O": 0.93, "Hf": 0.07, "P": 0.0, "Pa": 0.0}, "lowest_empty_state_shares": {"Si": 0.0, "O": 0.08, "Hf": 0.0, "P": 0.0, "Pa": 0.92}, "threshold_shift_V": -0.136, "largest_force_left_eV_per_angstrom": 0.078, "dopants": {"P": {"effective_coordination_number": 3.97, "oxygen_bond_angstrom": 1.535, "share_of_its_oxygens_on_Si": 0.29, "share_of_its_oxygens_on_Hf": 0.58}, "Pa": {"effective_coordination_number": 5.34, "oxygen_bond_angstrom": 2.156, "share_of_its_oxygens_on_Si": 0.36, "share_of_its_oxygens_on_Hf": 0.36}}, "Si_O_Si_bridges": 41, "oxygens_on_one_Si": 14, "O_O_bonds": 0}, "structure_from_the_learned_potentials": {"cell_angstrom": [10.5, 10.5, 31.0], "elements": "Si O Si O O O O Si Si Si O Si Si O O O O O Si O O O Si Si O O Si O O Si Si O Si O O O O O Si O O Si O O O O O Si Si O O O O Si Si O O O O O O Si Si O O O O Si O Si O O O Hf Hf O Hf Hf O Hf Hf O O O O O O O O O Hf Hf Hf O O O O O O O Hf Hf Hf Hf O O O O Hf O O O Hf O O Hf O O O O O Hf O O O O O Hf O O O O Hf O Hf Hf Hf Hf O O O O O Hf O O O O P Pa P O O O O Pa O P O O O P O P O O P O O O O O", "tags": "1111100100001101100111010101011000010011100001010010110000011100101110112221112112112111112221111212111212121111121222121121221211121111121112211111111111111111111111111111", "positions_angstrom": [[6.092, 6.893, 9.709], [5.988, 1.626, 12.801], [0.763, 3.883, 10.699], [6.758, 9.684, 13.21], [7.177, 0.871, 9.806], [4.228, 0.771, 6.295], [3.615, 0.023, 8.649], [10.272, 6.544, 10.432], [8.544, 1.323, 6.411], [1.654, 8.799, 6.915], [7.317, 7.693, 6.392], [6.32, 3.353, 6.447], [8.423, 4.266, 11.059], [7.334, 3.582, 10.081], [10.498, 6.438, 8.836], [8.793, 5.856, 10.762], [0.774, 5.443, 11.082], [3.289, 8.769, 6.746], [4.272, 9.977, 7.264], [6.51, 7.947, 10.918], [9.473, 2.928, 15.191], [0.78, 5.961, 18.678], [1.027, 1.058, 6.126], [6.459, 2.335, 9.509], [3.034, 5.487, 8.312], [5.073, 2.172, 10.377], [7.544, 6.204, 7.035], [0.113, 8.079, 10.884], [8.376, 9.32, 8.275], [4.88, 1.221, 11.678], [7.136, 4.818, 13.765], [3.107, 3.1, 7.421], [0.102, 6.146, 7.256], [7.594, 2.522, 5.862], [7.888, 10.376, 5.995], [7.062, 3.695, 15.001], [9.104, 5.886, 6.728], [1.35, 9.315, 8.457], [0.346, 9.716, 11.033], [9.752, 3.356, 10.825], [9.54, 10.411, 10.374], [2.081, 4.222, 7.956], [1.308, 1.248, 7.732], [0.946, 4.78, 6.949], [2.177, 1.953, 5.348], [1.691, 2.971, 11.636], [8.712, 1.345, 8.055], [5.78, 8.917, 12.078], [7.343, 9.203, 6.995], [6.665, 4.953, 6.454], [4.709, 8.061, 12.905], [1.139, 9.95, 5.868], [5.023, 10.152, 11.325], [3.843, 6.183, 9.573], [8.544, 0.18, 9.179], [5.803, 9.532, 7.387], [6.145, 2.661, 7.925], [0.892, 7.412, 6.607], [7.179, 6.339, 8.613], [8.004, 4.105, 12.608], [1.337, 3.611, 9.235], [6.363, 0.587, 14.002], [2.012, 0.276, 8.843], [4.918, 3.121, 5.61], [2.169, 8.031, 14.218], [10.025, 1.533, 5.766], [1.555, 0.188, 10.408], [1.414, 7.412, 18.306], [5.28, 5.514, 10.156], [3.613, 2.255, 6.121], [4.707, 7.484, 8.988], [5.878, 0.863, 17.698], [2.074, 9.657, 23.803], [9.08, 7.985, 24.933], [0.341, 5.549, 23.325], [6.25, 7.376, 19.075], [9.142, 2.64, 22.737], [4.02, 0.571, 16.723], [9.09, 4.559, 23.831], [4.076, 3.899, 20.249], [5.469, 7.894, 21.169], [7.331, 6.74, 25.061], [1.344, 2.175, 18.073], [3.368, 2.479, 16.596], [5.579, 1.593, 24.508], [7.185, 8.82, 21.462], [4.96, 9.024, 16.931], [4.163, 5.762, 21.123], [5.292, 2.106, 20.52], [6.035, 4.066, 19.182], [3.822, 0.258, 24.34], [7.323, 0.257, 24.352], [5.578, 7.994, 24.927], [5.237, 9.558, 19.881], [1.798, 0.017, 20.704], [10.155, 0.074, 18.819], [0.233, 8.386, 17.675], [3.833, 9.18, 25.643], [0.452, 5.98, 21.174], [9.081, 1.589, 24.524], [6.81, 2.024, 18.892], [0.656, 4.262, 14.818], [1.628, 8.601, 21.461], [3.841, 5.552, 23.324], [3.916, 3.616, 22.359], [2.08, 1.593, 24.506], [7.357, 3.572, 22.26], [2.07, 7.086, 23.127], [6.398, 9.354, 18.31], [0.414, 1.218, 22.585], [3.903, 1.117, 22.533], [2.52, 9.959, 15.863], [2.055, 2.669, 22.802], [5.591, 4.566, 23.82], [2.466, 2.492, 20.706], [0.32, 0.255, 24.35], [5.572, 7.085, 23.121], [3.831, 6.738, 25.064], [1.537, 4.158, 16.604], [0.326, 9.175, 25.652], [2.476, 7.218, 17.149], [3.608, 7.996, 15.794], [7.32, 9.178, 25.652], [0.316, 3.804, 19.793], [2.09, 4.563, 23.822], [0.331, 6.734, 25.07], [7.423, 1.006, 22.486], [7.346, 5.55, 23.323], [0.35, 3.657, 22.392], [7.528, 0.304, 19.535], [3.711, 8.912, 21.634], [5.58, 9.658, 23.791], [3.792, 0.334, 20.537], [2.012, 7.966, 19.662], [7.128, 5.69, 19.54], [8.556, 10.177, 21.232], [5.664, 2.598, 22.764], [2.077, 7.989, 24.932], [10.21, 9.1, 21.354], [6.904, 6.067, 21.362], [9.065, 5.514, 19.523], [9.084, 7.082, 23.125], [9.074, 9.653, 23.806], [0.677, 1.644, 19.932], [10.054, 5.55, 13.52], [8.377, 9.101, 17.7], [10.052, 10.318, 16.296], [1.766, 2.544, 14.032], [2.319, 3.189, 17.463], [0.779, 9.418, 14.631], [8.045, 2.61, 15.571], [5.136, 0.466, 15.006], [0.437, 9.99, 12.632], [2.061, 5.317, 13.994], [9.654, 7.888, 14.555], [3.772, 6.058, 13.049], [3.763, 3.703, 12.845], [9.401, 6.376, 14.624], [3.058, 6.446, 10.939], [3.088, 4.013, 18.533], [7.643, 1.25, 14.879], [0.061, 5.27, 19.863], [7.856, 6.138, 14.489], [2.668, 2.684, 12.807], [3.438, 0.572, 18.618], [3.365, 1.343, 12.392], [9.808, 9.655, 17.66], [9.982, 5.752, 15.894], [7.834, 2.574, 17.104], [4.356, 6.383, 15.106], [5.806, 5.316, 13.116], [9.289, 1.789, 20.762]]}, "structure_after_r2SCAN": {"cell_angstrom": [10.5, 10.5, 31.0], "elements": "Si O Si O O O O Si Si Si O Si Si O O O O O Si O O O Si Si O O Si O O Si Si O Si O O O O O Si O O Si O O O O O Si Si O O O O Si Si O O O O O O Si Si O O O O Si O Si O O O Hf Hf O Hf Hf O Hf Hf O O O O O O O O O Hf Hf Hf O O O O O O O Hf Hf Hf Hf O O O O Hf O O O Hf O O Hf O O O O O Hf O O O O O Hf O O O O Hf O Hf Hf Hf Hf O O O O O Hf O O O O P Pa P O O O O Pa O P O O O P O P O O P O O O O O", "tags": "1111100100001101100111010101011000010011100001010010110000011100101110112221112112112111112221111212111212121111121222121121221211121111121112211111111111111111111111111111", "positions_angstrom": [[6.083, 6.894, 9.671], [6.004, 1.554, 12.712], [0.721, 3.801, 10.643], [6.874, 9.614, 13.059], [7.195, 0.883, 9.82], [4.228, 0.771, 6.295], [3.615, 0.023, 8.649], [10.28, 6.496, 10.431], [8.544, 1.323, 6.411], [1.654, 8.799, 6.915], [7.317, 7.693, 6.392], [6.32, 3.353, 6.447], [8.413, 4.226, 10.991], [7.245, 3.616, 10.069], [10.498, 6.438, 8.836], [8.797, 5.826, 10.775], [0.778, 5.357, 11.041], [3.289, 8.769, 6.746], [4.272, 9.977, 7.264], [6.622, 7.96, 10.791], [9.625, 2.719, 15.064], [0.861, 5.619, 18.503], [1.027, 1.058, 6.126], [6.448, 2.326, 9.493], [3.034, 5.487, 8.312], [5.044, 2.104, 10.304], [7.544, 6.204, 7.035], [0.122, 8.031, 10.883], [8.376, 9.32, 8.275], [4.896, 1.136, 11.591], [7.236, 4.643, 13.715], [3.107, 3.1, 7.421], [0.102, 6.146, 7.256], [7.594, 2.522, 5.862], [7.888, 10.376, 5.995], [7.234, 3.563, 14.99], [9.104, 5.886, 6.728], [1.35, 9.315, 8.457], [0.355, 9.675, 10.995], [9.695, 3.324, 10.58], [9.537, 10.377, 10.374], [2.081, 4.222, 7.956], [1.308, 1.248, 7.732], [0.946, 4.78, 6.949], [2.177, 1.953, 5.348], [1.432, 2.792, 11.683], [8.712, 1.345, 8.055], [5.867, 8.847, 11.978], [7.343, 9.203, 6.995], [6.665, 4.953, 6.454], [4.867, 7.877, 12.757], [1.139, 9.95, 5.868], [5.035, 10.062, 11.274], [3.811, 6.223, 9.564], [8.544, 0.18, 9.179], [5.803, 9.532, 7.387], [6.145, 2.661, 7.925], [0.892, 7.412, 6.607], [7.179, 6.339, 8.613], [8.109, 3.952, 12.55], [1.44, 3.544, 9.251], [6.456, 0.49, 13.867], [2.012, 0.276, 8.843], [4.918, 3.121, 5.61], [2.335, 7.825, 14.113], [10.025, 1.533, 5.766], [1.55, 0.178, 10.4], [1.546, 7.051, 18.18], [5.238, 5.573, 10.224], [3.613, 2.255, 6.121], [4.706, 7.481, 8.945], [6.057, 0.611, 17.576], [2.162, 9.293, 23.591], [9.168, 7.621, 24.722], [0.429, 5.185, 23.113], [6.353, 7.063, 18.871], [9.227, 2.29, 22.535], [4.185, 0.339, 16.606], [9.178, 4.195, 23.619], [4.199, 3.554, 20.067], [5.576, 7.545, 20.964], [7.419, 6.376, 24.849], [1.462, 1.797, 17.91], [3.443, 2.21, 16.411], [5.667, 1.229, 24.296], [7.294, 8.462, 21.292], [5.096, 8.807, 16.777], [4.253, 5.415, 20.932], [5.437, 1.761, 20.383], [6.131, 3.721, 19.015], [3.91, -0.106, 24.128], [7.411, -0.107, 24.14], [5.666, 7.63, 24.715], [5.34, 9.208, 19.698], [1.936, -0.323, 20.5], [10.267, -0.285, 18.685], [0.422, 8.068, 17.516], [3.921, 8.816, 25.432], [0.472, 5.581, 20.981], [9.169, 1.225, 24.312], [7.026, 1.704, 18.808], [0.806, 4.085, 14.737], [1.76, 8.3, 21.309], [3.929, 5.188, 23.112], [4.008, 3.266, 22.165], [2.168, 1.229, 24.294], [7.448, 3.222, 22.061], [2.158, 6.722, 22.915], [6.547, 9.049, 18.158], [0.47, 0.837, 22.346], [3.981, 0.789, 22.347], [2.643, 9.696, 15.799], [2.161, 2.317, 22.601], [5.679, 4.202, 23.608], [2.554, 2.155, 20.527], [0.408, -0.109, 24.139], [5.659, 6.722, 22.909], [3.919, 6.374, 24.852], [1.566, 3.858, 16.547], [0.414, 8.811, 25.44], [2.651, 6.864, 17.059], [3.729, 7.762, 15.738], [7.408, 8.814, 25.44], [0.391, 3.434, 19.573], [2.178, 4.199, 23.61], [0.419, 6.37, 24.858], [7.523, 0.648, 22.286], [7.434, 5.186, 23.111], [0.444, 3.28, 22.194], [7.651, -0.095, 19.375], [3.842, 8.588, 21.488], [5.668, 9.294, 23.58], [3.929, 0.004, 20.373], [2.133, 7.579, 19.547], [7.213, 5.363, 19.294], [8.67, 9.802, 21.077], [5.758, 2.248, 22.567], [2.165, 7.625, 24.72], [10.337, 8.741, 21.179], [7.004, 5.706, 21.127], [9.136, 5.125, 19.288], [9.172, 6.718, 22.914], [9.162, 9.289, 23.594], [0.764, 1.302, 19.766], [10.183, 5.335, 13.448], [8.533, 8.714, 17.56], [10.191, 9.992, 16.174], [1.946, 2.42, 13.989], [2.397, 2.861, 17.325], [0.958, 9.222, 14.519], [8.205, 2.429, 15.482], [5.238, 0.29, 14.863], [0.493, 9.917, 12.6], [2.243, 5.147, 13.999], [9.856, 7.68, 14.44], [3.885, 5.914, 12.923], [3.658, 3.66, 12.42], [9.525, 6.18, 14.533], [3.007, 6.509, 10.91], [3.181, 3.672, 18.387], [7.739, 1.121, 14.738], [0.124, 4.897, 19.654], [7.974, 6.002, 14.359], [2.641, 2.578, 12.641], [3.618, 0.35, 18.48], [3.36, 1.255, 12.244], [9.947, 9.294, 17.525], [10.047, 5.561, 15.825], [8.032, 2.316, 17.009], [4.535, 6.259, 14.93], [5.853, 5.037, 13.104], [9.319, 1.482, 20.524]]}, "run_times": ["melt and quench of 2 cells with the learned potential PET-MAD, 64 runs (172 atoms): 2,131 to 17,304 s each on 4 vCPUs (AMD EPYC, Intel Xeon).", "r²SCAN relaxation, 128 runs (172 atoms): 285 to 2,963 s each on 16 vCPUs (AMD EPYC, Intel Xeon).", "HSE06 single point, 4 runs (172 atoms): 396 to 627 s each on 16 vCPUs (AMD EPYC)."]}